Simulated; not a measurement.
{"formula": "Zr4Co3Rh", "space_group": "R-3m", "property": "relaxed structure and formation energy", "method": {"name": "r²SCAN", "program": "dft", "known_error": "On magnetic metals in our tests, it missed measured formation enthalpies by 0.08 eV per atom and volumes by 2% on average. Its competing phases and elements may have used any of our builds. Put on one zero, their energies agreed within 0.13 meV per atom in nine of ten, but about one magnetic run in fifty ended in another state."}, "notes": ["A learned potential took the relaxation's first steps, and DFT finished it. No distortion of lower symmetry was looked for, except any that an order of spins or orbitals brings, so the crystal may be unstable against one.", "The hull is built from a list of measured and predicted phases of these elements, in the same method. Most of those were relaxed by a learned potential and then loosely by DFT, which in a few left the potential's cell as it was.", "In our tests the cohesive energies of 22 transition metals missed by 0.4 eV per atom on average, and a compound carries its elements' errors in proportion.", "The states at the Fermi level are averaged over about 0.1 eV.", "A label such as Zr1 counts that element's sites, in the structure's order.", "The formation energy is relative to ω-Zr (lower in r²SCAN than its usual form), ferromagnetic fcc Co (lower in r²SCAN than its usual form) and fcc Rh.", "Our list of phases has no other structure of this formula, so none was compared.", "r²SCAN puts the magnetic metals Cr, Fe and Co too low in energy beside many of their compounds, so one that has been made can seem unstable, most of all where that element is among its competing phases. In our tests, the formation energies of CoSb, Co₂P, Zr₂Co, HfCo₂, FeGe, FeSi and Cr₃Si lay about 0.1 to 0.2 eV per atom above measured ones, but those of Pt's alloys with Cr or Fe (CrPt₃, FePt, FePt₃ and Fe₃Pt) lay about as far below.", "r²SCAN can give a metal moments that are too large, or that the real one lacks, and can choose the wrong order."], "structure": {"cell": {"a": 4.568, "c": 22.427}, "sites": [["Zr", "6c", 0, 0, 0.1233], ["Zr", "6c", 0, 0, 0.3731], ["Co", "3a", 0, 0, 0], ["Co", "6c", 0, 0, 0.2506], ["Rh", "3b", 0, 0, 0.5]], "relaxed_in": "r²SCAN", "before_relaxation": {"source": "a calculated one from the Alexandria database", "space_group": "R-3m", "cell": {"a": 4.565, "c": 22.254}, "sites": [["Zr", "6c", 0, 0, 0.1226], ["Zr", "6c", 0, 0, 0.3727], ["Co", "3a", 0, 0, 0], ["Co", "6c", 0, 0, 0.2502], ["Rh", "3b", 0, 0, 0.5]]}}, "values": {"formation_energy_eV_per_atom": -0.438, "energy_above_hull_meV_per_atom": 18, "cohesive_energy_eV_per_atom": 5.74, "band_gap_eV": 0.0, "states_at_fermi_level_per_eV_per_atom": 0.59, "unenhanced_sommerfeld_coefficient_mJ_per_K2_per_mol_of_atoms": 1.39, "density_g_per_cm3": 7.92, "volume_Å3_per_atom": 16.88, "magnetic_order": "ferromagnetic", "kind_of_order_is_decided_in_this_method": true, "net_moment_μB_per_formula_unit": 3.87, "dimensions_of_bonding": 3, "is_polar": false, "nearest_neighbours_Å": {"Zr–Co": 2.75, "Zr–Rh": 2.81}, "neighbours": {"Zr1": "5 Co (1 at 2.77, 3 at 2.79 and 1 at 2.85 Å), 3 Rh at 2.81 Å and 6 Zr (3 at 3.24 and 3 at 3.28 Å)", "Zr2": "7 Co (1 at 2.75, 3 at 2.78 and 3 at 2.81 Å), 1 Rh at 2.85 Å and 6 Zr (3 at 3.18 and 3 at 3.24 Å)", "Co1": "8 Zr (2 at 2.77 and 6 at 2.78 Å) and 6 Co at 3.22 Å", "Co2": "8 Zr at 2.75 to 2.85 Å, 3 Co at 3.22 Å and 3 Rh at 3.24 Å", "Rh": "8 Zr (6 at 2.81 and 2 at 2.85 Å) and 6 Co at 3.24 Å"}, "lowest_mixture_of_other_formulas": [{"formula": "ZrCo", "space_group": "Pm-3m", "share_of_atoms": 0.75, "formation_energy_eV_per_atom": -0.318, "structure_is_from": "the Materials Project"}, {"formula": "ZrRh", "space_group": "Pnma", "share_of_atoms": 0.25, "formation_energy_eV_per_atom": -0.871, "structure_is_from": "the Materials Project"}], "energy_above_that_mixture_meV_per_atom": 18}, "run_times": {"relaxation_and_ground_state": ["The learned potential PET-OMat, first guess at the structure, which DFT may not use (8 atoms): 11 s on 4 vCPUs (AMD EPYC).", "r²SCAN single point, 9 runs: from 9 s (8 atoms, 256 k-points, light settings) to 45 s (16 atoms, 128 k-points, spin-polarised, light settings) on 4 vCPUs (Intel Xeon), summing to 3.8 min.", "r²SCAN single point, 8 runs (spin-polarised): from 10 s (16 atoms, 128 k-points, light settings) to 58 s (32 atoms, 216 k-points) on 16 vCPUs, summing to 3.2 min.", "r²SCAN relaxation, 4 runs (spin-polarised): from 14 s (16 atoms, 128 k-points, 5 steps) to 96 s (32 atoms, 216 k-points, 4 steps) on 16 vCPUs, summing to 2.8 min.", "r²SCAN single point with band energies (8 atoms, 864 k-points, bands at 180 k-points, spin-polarised): 12 s on 16 vCPUs (AMD EPYC).", "Together these used 1.9 vCPU-hours."]}}